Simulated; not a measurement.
{"formula": "LaRhPd", "space_group": "Imma", "property": "Bader charges", "method": {"name": "r²SCAN, with Bader's analysis of the density", "program": "our DFT code", "known_error": "In our tests on over 100 crystals, our DFT code's and VASP's mean charges of an element differed by 0.01 e in the median, and by about 0.3 e at most, in perchlorates, where our DFT code's match a calculation with all the electrons."}, "notes": ["A Bader charge is not an oxidation state: in a salt it's usually smaller, and in an alloy it also counts how the atoms share the space.", "Our own script averages the atoms' charges, and gives any maximum of the density on a bond between two like atoms of a non-metal or metalloid to those atoms.", "Electrons between the atoms, as in an electride, count as an atom's unless the density has a maximum there."], "values": {"mean_charges_e": {"La": 1.36, "Rh": -0.72, "Pd": -0.65}, "mean_basin_volumes_Å3": {"La": 20.1, "Rh": 19.0, "Pd": 18.4}}, "structure": {"cell": {"a": 5.411, "b": 5.498, "c": 7.743}, "sites": [["La", "4e", 0, 0.25, 0.6274], ["Rh", "4a", 0, 0, 0], ["Pd", "4c", 0.25, 0.25, 0.25]], "relaxed_in": "r²SCAN", "starting_structure": "a calculated one from the Alexandria database"}, "ground_state": {"method": "r²SCAN", "program": "our DFT code", "energy_above_hull_meV_per_atom": 36, "magnetic_order": "none"}, "run_times": {"this_property": ["Our DFT code, r²SCAN single point with Bader charges (6 atoms, 9×9×9 k-mesh): 22 s on 4 vCPUs (AMD EPYC)."]}}